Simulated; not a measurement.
{"formula": "MgO", "crystal": "MgO", "space_group": "Fm-3m", "property": "how much a point defect lowers the lattice thermal conductivity", "of": {"defect": "Ga on Mg's site", "site": "4a (0, 0, 0)", "charge": 1, "unpaired_electrons": 0, "guest's_distance_from_that_site_in_r²SCAN_Å": 0.0, "masses_amu": {"Ga": 69.7, "Mg": 24.3}, "1e20_per_cm3_as_percent_of_the_atoms": 0.092}, "series": ["Defects on Mg's site in MgO, at a charge of +1, as scatterers of heat", "Ga on Mg's site in MgO, at each charge, as a scatterer of heat", "Ga on Mg's site in different crystals, at a charge of +1, as a scatterer of heat"], "method": {"programs": "VASP 6.6.1 for the forces, phono3py 4.13 for three-phonon scattering and the Boltzmann equation, FourPhonon 1.3 for four-phonon scattering, and our own scripts for the sum over the three lowest branches, isotope scattering (by Tamura's formula), relaxations, force constants and T-matrix", "steps": ["The defect's spin and starting structure were taken from a separate search of ours in VASP, among several structures.", "It was relaxed in r²SCAN in supercells of 64 and 216 sites, and from r²SCAN's structure in HSE06 and in PBEsol in 64, each at that method's own lattice constants, in a uniform background charge. Since one k-point can distort a defect in the small supercell, r²SCAN relaxed it there with 4 symmetric ones, and the force that one alone then leaves was taken out of the other two methods' relaxations. Its distances and stretching constants are given for the large supercell in r²SCAN, and for the small one in the other two.", "In each of those, force constants were calculated for the guest and its first neighbours, and for any far-moved or spin-bearing atoms and their neighbours, by moves of ±0.02 Å, with symmetry used for equivalent atoms. In r²SCAN's small supercell that was done for the nearest 19 atoms, out to about the second neighbours, and every method takes the outer ones' part from there. HSE06 and PBEsol take the change from the small supercell to the large one from r²SCAN. Further out, to about 8 Å, the change in the force constants comes from the defect's strain and the pure crystal's third-order constants.", "Each phonon's rate of scattering is the T-matrix's, which holds to all orders for one defect in an endless crystal (after Mingo and others, 2010). It's averaged over the defect's orientations, multiplied by the concentration, and added to the phonon's other rates. A rate that is given for a frequency is a weighted mean over the phonons within about 12% of it, each scaled to it as the fourth power (or within about 20% and as the square, for the pure crystal's). So near a sharp resonance it can be far from the rate at that very frequency. Mass and bonds interfere, so their separate parts don't add up to the whole. A resonance here is a frequency at which one scattering channel's phase shift rises through an odd multiple of π/2, where that channel scatters as strongly as it can. It may be sharp or very broad, and is counted only if the shift goes on by at least 0.1π before it falls back. The shifts are found with the crystal's spectrum smoothed over about 0.2% of its highest frequency, so a resonance that needs a sharper feature of that spectrum, such as a flat band's edge, isn't counted. In 200 tests on coarser grids of frequencies and wavevectors, 96% gave the same result within 3%. In the others the lowest resonance moved by up to 60%, or was found on only one grid.", "The pure crystal was relaxed in each method, at 0 K and with no thermal expansion. HSE06's was relaxed in r²SCAN with the hybrid's change in the forces and stress added, as found in a supercell of 64 atoms.", "Its harmonic force constants come from moving each atom by ±0.02 Å, in r²SCAN in a supercell of 216 atoms. HSE06's and PBEsol's are those, plus the method's own difference from r²SCAN in 64 atoms. Each supercell has one k-point, away from Γ, and a cutoff of 420 eV. The dipoles' long-range part has VASP's Born charges in PBEsol, and the electronic permittivity in r²SCAN from our DFT code. It's multiplied by 1.01 in HSE06 and 0.92 in PBEsol, as fitted to their distant force constants.", "Its third- and fourth-order constants were fitted to the forces in small, randomly shaken supercells, in r²SCAN and in PBEsol. HSE06 has no fit of its own. It takes r²SCAN's, with the third order multiplied by 0.98, the ratio of the two methods' cubic forces in one shaken supercell.", "The conductivity is the lattice's alone, with three-phonon, four-phonon and natural isotope scattering, and is a mean over directions unless one is named. Relaxation times were summed over a mesh of 29,791 wavevectors, except in the three lowest branches, which our own script summed over 6,000 distinct ones that crowd towards Γ. There the three- and four-phonon rates are interpolated, with the three-phonon ones near Γ calculated on meshes two and four times as fine. For longer waves than were calculated, both are taken to fall as the square of the frequency. What the full solution of the Boltzmann equation adds to the relaxation times' result was taken from a mesh of 9,261 wavevectors, and the tunnelling between branches was added."], "known_error": "This method missed our pass mark against measurements at 300 K. For 11 impurities that give few free carriers, r²SCAN's added thermal resistivity is typically off by a factor of 1.6, either way, where the mark was 1.5. The worst three are off by 2.5 to 3, and the conductivity itself typically by 22%. Of 21 pairs of their samples that differ clearly, 15 are in the right order. A twelfth impurity gave no result. No oxide is in that check. It's much worse for dopants that give free carriers. For five in Si, 3C-SiC and GaN, the measured added resistivity is typically four times r²SCAN's, and can be far more, probably because the carriers' own scattering is left out. So these values aren't those of a crystal with that many free carriers. The change in the force constants is cut off beyond the nearest atoms, in every method alike. Against r²SCAN's own forces for a frozen sound wave, on ten dopants, that put the bonds' part of the scattering off by about 10% in the middle of the acoustic band, and by a typical factor of 1.5 (2.7 at worst) at the lowest frequencies tested, either way. Against published calculations of 12 defects, r²SCAN's added resistivity is within 40% for nine. For three shallow dopants it's about two to four times smaller than theirs, which we haven't explained."}, "results": {"r²SCAN": {"mean_conductivity_at_300_K_without_free_carriers_W_per_m_K": {"pure": 50.4, "1e17 per cm³": 50.3, "1e18 per cm³": 50.2, "1e19 per cm³": 49.0, "1e20 per cm³": 41.1, "1e21 per cm³": 22.3}, "defects_per_cm3_that_lower_it_by": {"a tenth": 4.4e+19, "half": 7.2e+20}, "with_1e20_defects_per_cm3": {"fall_at_300_K_percent": 18, "added_thermal_resistivity_at_300_K_m_K_per_kW": 4.5, "conductivity_at_300_K_with_part_of_the_scattering_W_per_m_K": {"the change of mass alone": 42.4, "the change of the bonds alone": 47.5}, "other_conductivities_W_per_m_K": {"at 200 K": {"pure": 81.8, "with_defects": 59.7}, "at 400 K": {"pure": 36.0, "with_defects": 31.1}, "at 600 K": {"pure": 22.3, "with_defects": 20.3}, "with boundaries that limit free paths to 20 nm, at 300 K": {"pure": 19.7, "with_defects": 17.6}, "with boundaries that limit free paths to 100 nm, at 300 K": {"pure": 32.9, "with_defects": 27.3}, "with boundaries that limit free paths to 1000 nm, at 300 K": {"pure": 44.2, "with_defects": 35.6}}, "below_which_half_of_the_heat_is_carried_by_relaxation_times_at_300_K": {"frequency_THz": {"pure": 6.9}, "free_path_nm": {"pure": 33}}, "mean_scattering_rates_of_phonons_at_300_K_per_ns": {"2 THz": {"by_the_defects": 0.35, "by_their_mass_alone": 0.39, "by_their_bonds_alone": 0.018, "in_the_pure_crystal": 55}, "3 THz": {"by_the_defects": 2.3, "by_their_mass_alone": 3.0, "by_their_bonds_alone": 0.094, "in_the_pure_crystal": 140}, "4 THz": {"by_the_defects": 13, "by_their_mass_alone": 19, "by_their_bonds_alone": 0.24, "in_the_pure_crystal": 300}, "6 THz": {"by_the_defects": 170, "by_their_mass_alone": 170, "by_their_bonds_alone": 2.3, "in_the_pure_crystal": 330}, "8 THz": {"by_the_defects": 59, "by_their_mass_alone": 36, "by_their_bonds_alone": 26, "in_the_pure_crystal": 370}, "12 THz": {"by_the_defects": 74, "by_their_mass_alone": 19, "by_their_bonds_alone": 70, "in_the_pure_crystal": 540}}}, "lowest_resonance": {"frequency_THz": 6.2}, "the_guest's_neighbours": [{"to": "6 O", "stretching_constant_eV_per_Å2": 2.5}], "Mg's_neighbours_in_the_pure_crystal": [{"to": "6 O", "stretching_constant_eV_per_Å2": 1.4}], "principal_stiffnesses_against_moving_that_atom_alone_eV_per_Å2": {"Ga": [16.8, 16.8, 16.8], "Mg in the pure crystal": [12.3, 12.3, 12.3]}}, "HSE06": {"mean_conductivity_at_300_K_without_free_carriers_W_per_m_K": {"pure": 51.2, "1e17 per cm³": 51.2, "1e18 per cm³": 51.1, "1e19 per cm³": 49.8, "1e20 per cm³": 41.7, "1e21 per cm³": 22.5}, "defects_per_cm3_that_lower_it_by": {"a tenth": 4.3e+19, "half": 7e+20}, "with_1e20_defects_per_cm3": {"fall_at_300_K_percent": 19, "added_thermal_resistivity_at_300_K_m_K_per_kW": 4.5, "conductivity_at_300_K_with_part_of_the_scattering_W_per_m_K": {"the change of mass alone": 43.1, "the change of the bonds alone": 48.0}, "other_conductivities_W_per_m_K": {"at 200 K": {"pure": 83.3, "with_defects": 60.6}, "at 400 K": {"pure": 36.7, "with_defects": 31.6}, "at 600 K": {"pure": 22.6, "with_defects": 20.6}, "with boundaries that limit free paths to 20 nm, at 300 K": {"pure": 19.8, "with_defects": 17.6}, "with boundaries that limit free paths to 100 nm, at 300 K": {"pure": 33.2, "with_defects": 27.4}, "with boundaries that limit free paths to 1000 nm, at 300 K": {"pure": 44.8, "with_defects": 36.0}}, "below_which_half_of_the_heat_is_carried_by_relaxation_times_at_300_K": {"frequency_THz": {"pure": 6.8}, "free_path_nm": {"pure": 34}}, "mean_scattering_rates_of_phonons_at_300_K_per_ns": {"2 THz": {"by_the_defects": 0.37, "by_their_mass_alone": 0.4, "by_their_bonds_alone": 0.029, "in_the_pure_crystal": 53}, "3 THz": {"by_the_defects": 2.5, "by_their_mass_alone": 3.1, "by_their_bonds_alone": 0.14, "in_the_pure_crystal": 130}, "4 THz": {"by_the_defects": 14, "by_their_mass_alone": 20, "by_their_bonds_alone": 0.37, "in_the_pure_crystal": 290}, "6 THz": {"by_the_defects": 170, "by_their_mass_alone": 170, "by_their_bonds_alone": 3.6, "in_the_pure_crystal": 330}, "8 THz": {"by_the_defects": 62, "by_their_mass_alone": 35, "by_their_bonds_alone": 33, "in_the_pure_crystal": 370}, "12 THz": {"by_the_defects": 76, "by_their_mass_alone": 19, "by_their_bonds_alone": 72, "in_the_pure_crystal": 540}}}, "lowest_resonance": {"frequency_THz": 6.1}, "the_guest's_neighbours": [{"to": "6 O"}], "Mg's_neighbours_in_the_pure_crystal": [{"to": "6 O", "stretching_constant_eV_per_Å2": 1.3}], "principal_stiffnesses_against_moving_that_atom_alone_eV_per_Å2": {"Ga": [16.7, 16.7, 16.7], "Mg in the pure crystal": [12.3, 12.3, 12.3]}}, "PBEsol": {"mean_conductivity_at_300_K_without_free_carriers_W_per_m_K": {"pure": 50.5, "1e17 per cm³": 50.5, "1e18 per cm³": 50.4, "1e19 per cm³": 49.1, "1e20 per cm³": 40.8, "1e21 per cm³": 21.5}, "defects_per_cm3_that_lower_it_by": {"a tenth": 4.1e+19, "half": 6.5e+20}, "with_1e20_defects_per_cm3": {"fall_at_300_K_percent": 19, "added_thermal_resistivity_at_300_K_m_K_per_kW": 4.7, "conductivity_at_300_K_with_part_of_the_scattering_W_per_m_K": {"the change of mass alone": 42.4, "the change of the bonds alone": 47.2}, "other_conductivities_W_per_m_K": {"at 200 K": {"pure": 81.1, "with_defects": 58.4}, "at 400 K": {"pure": 36.2, "with_defects": 31.0}, "at 600 K": {"pure": 22.3, "with_defects": 20.2}, "with boundaries that limit free paths to 20 nm, at 300 K": {"pure": 20.0, "with_defects": 17.7}, "with boundaries that limit free paths to 100 nm, at 300 K": {"pure": 33.5, "with_defects": 27.5}, "with boundaries that limit free paths to 1000 nm, at 300 K": {"pure": 44.8, "with_defects": 35.7}}, "below_which_half_of_the_heat_is_carried_by_relaxation_times_at_300_K": {"frequency_THz": {"pure": 6.9}, "free_path_nm": {"pure": 30}}, "mean_scattering_rates_of_phonons_at_300_K_per_ns": {"2 THz": {"by_the_defects": 0.41, "by_their_mass_alone": 0.44, "by_their_bonds_alone": 0.025, "in_the_pure_crystal": 55}, "3 THz": {"by_the_defects": 2.8, "by_their_mass_alone": 3.4, "by_their_bonds_alone": 0.12, "in_the_pure_crystal": 150}, "4 THz": {"by_the_defects": 17, "by_their_mass_alone": 23, "by_their_bonds_alone": 0.29, "in_the_pure_crystal": 290}, "6 THz": {"by_the_defects": 160, "by_their_mass_alone": 150, "by_their_bonds_alone": 3.5, "in_the_pure_crystal": 310}, "8 THz": {"by_the_defects": 56, "by_their_mass_alone": 31, "by_their_bonds_alone": 32, "in_the_pure_crystal": 350}, "12 THz": {"by_the_defects": 76, "by_their_mass_alone": 18, "by_their_bonds_alone": 74, "in_the_pure_crystal": 550}}}, "lowest_resonance": {"frequency_THz": 5.9}, "the_guest's_neighbours": [{"to": "6 O"}], "Mg's_neighbours_in_the_pure_crystal": [{"to": "6 O", "stretching_constant_eV_per_Å2": 1.3}], "principal_stiffnesses_against_moving_that_atom_alone_eV_per_Å2": {"Ga": [15.7, 15.7, 15.7], "Mg in the pure crystal": [11.8, 11.8, 11.8]}}}, "structure": {"host": {"cell_in_Å": {"r²SCAN": {"a": 4.193}, "HSE06": {"a": 4.197}, "PBEsol": {"a": 4.208}}, "sites_in_r²SCAN": [["Mg", "4a", 0.0, 0.0, 0.0], ["O", "4b", 0.5, 0.5, 0.5]], "starting_structure": "a measured one from the Crystallography Open Database"}, "the_guest's_place_in_r²SCAN_as_fractions_of_the_cell": [0.0, 0.0, 0.0], "nearby_atoms_in_r²SCAN_in_Å_from_the_guest_with_x_along_a_and_y_in_the_plane_of_a_and_b": [["Ga", 0.0, 0.0, 0.0], ["O", 0.0, 0.0, 2.03], ["O", 0.0, 2.03, 0.0], ["O", -2.03, 0.0, 0.0], ["O", 2.03, 0.0, 0.0], ["O", 0.0, -2.03, 0.0], ["O", 0.0, 0.0, -2.03], ["Mg", 2.11, 2.11, 0.0], ["Mg", -2.11, -2.11, 0.0], ["Mg", -2.11, 0.0, -2.11], ["Mg", 0.0, 2.11, -2.11], ["Mg", 2.11, 0.0, 2.11], ["Mg", 0.0, -2.11, 2.11], ["Mg", 2.11, -2.11, 0.0], ["Mg", 0.0, -2.11, -2.11], ["Mg", 2.11, 0.0, -2.11], ["Mg", -2.11, 2.11, 0.0], ["Mg", -2.11, 0.0, 2.11], ["Mg", 0.0, 2.11, 2.12]]}, "notes": {"on all the methods": ["These values are for this defect alone, spread at random, with no clusters or precipitates. The higher concentrations may be far more than the crystal can dissolve.", "A charged defect comes with free carriers or with other defects that balance its charge, and their own scattering is left out, as is any heat that carriers conduct. For a shallow dopant, the free carriers can scatter more than the dopant does.", "The charge's pull on the ions is included only within the supercell. In 16 tests in r²SCAN, carrying it on to 11 Å by Coulomb's law typically raised the added resistivity by about 10% (from −4 to +21%), so it's probably a little low here, unless other charges screen that pull. The rates at the lowest frequencies typically rose by half, and at most nearly threefold, while some others fell. In 56 more tests it moved the lowest resonance by over 10% in about a tenth, and at most by a factor of two.", "Spin–orbit coupling is left out.", "In r²SCAN, the added resistivity at 1e20 per cm³ changes by 0.76% without the finest mesh of wavevectors, by relaxation times, and by 0.53% if the second neighbours' own force constants come from the strain alone.", "The pure crystal's own force constants and scattering rates were calculated once beforehand, in 138 core-hours, which the runs below leave out.", "VASP prints its BRMIX warning once in a charged cell's first, rough run, since that starts from neutral atoms' density. That one is harmless."]}, "run_times": ["r²SCAN relaxation in VASP, 3 runs (64 to 216 atoms): 246 to 2,210 s each on 32 vCPUs (AMD EPYC, Intel Xeon).", "r²SCAN relaxation in VASP (64 atoms): 187 s on 16 vCPUs (AMD EPYC).", "r²SCAN force constants in VASP (64 atoms): 1,366 s on 16 vCPUs (AMD EPYC).", "the change in the force constants, and the supercell's stability, 4 runs: 1 to 2 s each on 4 vCPUs (AMD EPYC, Intel Xeon).", "r²SCAN force constants in VASP (216 atoms): 1,949 s on 32 vCPUs (Intel Xeon).", "the T-matrix, and the Boltzmann equation in phono3py, 3 runs: 246 to 299 s each on 16 vCPUs (AMD EPYC, Intel Xeon).", "the scattering's phase shifts, for any resonances, 3 runs: 69 to 81 s each on 16 vCPUs (AMD EPYC).", "HSE06 relaxation in VASP (64 atoms): 192 s on 16 vCPUs (Intel Xeon).", "HSE06 force constants in VASP (64 atoms): 803 s on 16 vCPUs (Intel Xeon).", "PBEsol relaxation in VASP (64 atoms): 43 s on 16 vCPUs (AMD EPYC).", "PBEsol force constants in VASP (64 atoms): 151 s on 16 vCPUs (Intel Xeon)."]}